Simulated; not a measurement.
{"formula": "Hf3CrCo8", "space_group": "R3m", "property": "magnetic moments under pressure", "method": {"name": "r²SCAN, from cells of slightly less and more volume with the shape and atoms relaxed, at 0 K", "program": "dft", "known_error": "In our tests of r²SCAN on three strongly magnetic metals, the net moment's fall with pressure was within 12% of the measured one in two of them, but three times too small in YFe₂, and in 29 crystals whose d ln m/d ln V was 1 or more, another meta-GGA found no magnetic order in half, and typically differed by a factor of two in the rest."}, "notes": ["The values leave out spin–orbit coupling.", "The remaining notes are on the crystal's structure and ground state.", "r²SCAN puts the magnetic metals Cr, Fe and Co too low in energy beside many of their compounds, so one that has been made can seem unstable, most of all where that element is among its competing phases.", "r²SCAN can give a metal moments that are too large, or that the real one lacks, and can choose the wrong order."], "values": {"log_moment_slope_with_log_volume": 1.18, "hydrostatic_bulk_modulus_GPa": 176}, "structure": {"cell": {"a": 4.828, "c": 23.691}, "sites": [["Hf", "3a", 0, 0, 0], ["Hf", "3a", 0, 0, 0.1289], ["Hf", "3a", 0, 0, 0.5117], ["Cr", "3a", 0, 0, 0.6322], ["Co", "3a", 0, 0, 0.3173], ["Co", "3a", 0, 0, 0.817], ["Co", "9b", 0.1668, 0.8332, 0.4007], ["Co", "9b", 0.1667, 0.8333, 0.9007]], "relaxed_in": "r²SCAN", "starting_structure": "a calculated one from the Alexandria database"}, "ground_state": {"method": "r²SCAN", "program": "dft", "energy_above_hull_meV_per_atom": 31, "magnetic_order": "ferromagnetic"}, "notes_on_the_results": {"notes": ["With 2% less and more volume (steps of 0.02 in ln V), and the shape and atoms relaxed, in the same magnetic order, the pressure changes by +3.68 and −3.37 GPa, which is a bulk modulus of 176 GPa. Each 1% of volume changes a by 0.32% and c by 0.36%.", "The integral of the spin density's size, which is 1.52 μB per atom, changes by −2.39% when squeezed and by +2.35% when stretched, so d ln m/d ln V is 1.18. The net moment changes by −0.227 and +0.220 μB per formula unit."]}, "run_times": {"this_property": ["r²SCAN relaxation in a fixed cell, 7 runs (12 atoms, 500 k-points, spin-polarised): from 44 s (3 steps) to 78 s (2 steps) on 16 vCPUs, summing to 7.6 min."]}}